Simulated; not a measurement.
{"material": "Au(111) on TiSi-ended Ti₅Si₃(10−11) (Mn₅Si₃ structure)", "family": "metal films on ceramics with which they would react", "design": {"metal": "Au(111)", "substrate": "Ti5Si3(10-11):TiSi"}, "interface": "Au(111) on TiSi-ended Ti₅Si₃(10−11) (Mn₅Si₃ structure)", "metal_structure": "fcc", "model": "A clean film on a clean face, at 0 K. It is strained to a common cell with at least six of its atoms to a layer, and never to a smaller one or a multiple of that, even where the two lattices match, so it usually meets the face at many different sites. The work of adhesion is the work to part them, or twice the metal's surface energy if that is less. The contact angle follows from it by the Young–Dupré equation.", "method": "r²SCAN+rVV10 with PAW at 450 eV, in the DFT code. The learned potential PET-MAD searched for the face's reconstruction and the film's placing, and DFT relaxed the lowest that it found, with the ceramic's lower half held and the film's outer layers rigid. There is no dipole correction. Each material's crystal and surface energy, and an insulator's band edges, were calculated once beforehand, and aren't among this design's timed runs.", "check_against_measurements": {"summary": "This method failed its check. On 45 pairs that would react, changes in the work of adhesion were 1.3 J/m² from those of liquid drops, mostly read at second hand, where 0.45 was allowed and predicting none gives 0.94. Under half of the large changes had the right sign. The drops' works were divided by 0.78, for temperature. A real drop lies on the products of its reaction, while this film lies on the unreacted crystal. The angle was not scored, and the height and any barrier are unchecked.", "properties": {}}, "warnings": ["This face's ending names its highest atoms, or an ionic crystal's highest cation, which needn't make up its whole outer plane."], "caution": "Some of these results are doubtful; see the notes after them.", "work_of_adhesion_J_per_m2": 2.45, "work_to_part_J_per_m2": 3.16, "work_to_part_before_sides_relax_J_per_m2": 4.32, "work_to_part_by_PET_MAD_J_per_m2": 2.65, "given_back_as_sides_relax_J_per_m2": {"film": 1.01, "ceramic": 0.15}, "contact_angle_degrees": 0, "metal_surface_energy_J_per_m2": 1.22, "ceramic_surface_energy_mean_of_both_faces_J_per_m2": 2.6, "first_layer_above_highest_ceramic_atom_angstrom": 1.26, "first_layer_to_nearest_ceramic_atom": {"Au–Ti": {"least_angstrom": 2.66, "mean_angstrom": 2.78, "film_atoms": 17, "film_atoms_near_the_least": 17, "near_means_within_angstrom": 0.35}, "Au–Si": {"least_angstrom": 2.45, "mean_angstrom": 2.84, "film_atoms": 17, "film_atoms_near_the_least": 12, "near_means_within_angstrom": 0.35}}, "in_the_top_angstrom_of_a_cell_of_the_bare_face": "3 Ti and 3 Si", "area_angstrom2": 122.1, "film_principal_strains": [0.0231, -0.036], "angle_as_laid_between_film_shortest_in_plane_bond_and_face_shortest_repeat_degrees": 20.2, "k_mesh": [4, 2, 1], "crystals": ["Ti₅Si₃ is indexed in P63/mcm, with a = 7.432 Å, c = 5.100 Å, as DFT relaxed it. It started from the Crystallography Open Database's entry 1541130, which PET-MAD relaxed first."], "structure_relaxed_by_PET_MAD": {"cell_angstrom": [[3.064, 6.771, 0.0], [-14.963, 6.771, 0.0], [0.0, 0.0, 31.263]], "elements": ["Ti", "Ti", "Ti", "Ti", "Si", "Si", "Ti", "Ti", "Ti", "Ti", "Si", "Si", "Ti", "Ti", "Si", "Si", "Ti", "Ti", "Ti", "Ti", "Si", "Si", "Ti", "Ti", "Ti", "Ti", "Si", "Si", "Ti", "Ti", "Si", "Si", "Ti", "Ti", "Ti", "Ti", "Si", "Si", "Ti", "Ti", "Ti", "Ti", "Si", "Si", "Ti", "Ti", "Si", "Si", "Ti", "Ti", "Ti", "Ti", "Si", "Si", "Ti", "Ti", "Ti", "Ti", "Si", "Si", "Ti", "Ti", "Si", "Si", "Ti", "Ti", "Ti", "Ti", "Si", "Si", "Ti", "Ti", "Ti", "Ti", "Si", "Si", "Ti", "Ti", "Si", "Si", "Ti", "Ti", "Ti", "Ti", "Si", "Si", "Ti", "Ti", "Ti", "Ti", "Si", "Si", "Ti", "Ti", "Si", "Si", "Au", "Au", "Au", "Au", "Au", "Au", "Au", "Au", "Au", "Au", "Au", "Au", "Au", "Au", "Au", "Au", "Au", "Au", "Au", "Au", "Au", "Au", "Au", "Au", "Au", "Au", "Au", "Au", "Au", "Au", "Au", "Au", "Au", "Au", "Au", "Au", "Au", "Au", "Au", "Au", "Au", "Au", "Au", "Au", "Au", "Au", "Au", "Au", "Au", "Au", "Au", "Au", "Au", "Au", "Au", "Au", "Au", "Au", "Au", "Au", "Au", "Au", "Au", "Au", "Au", "Au", "Au", "Au"], "positions_angstrom": [[-3.651, 2.605, 5.5], [-9.601, 9.376, 5.5], [1.181, 2.77, 5.7], [-4.768, 9.541, 5.7], [-0.786, 6.891, 5.846], [-9.8, 6.891, 5.846], [1.796, 7.247, 5.846], [-7.218, 7.247, 5.846], [-5.739, 4.661, 6.399], [-11.688, 11.432, 6.399], [-4.654, 7.025, 6.165], [-13.667, 7.025, 6.165], [-2.682, 5.23, 6.44], [-8.632, 12.001, 6.44], [-1.295, 3.04, 6.533], [-7.244, 9.811, 6.533], [-2.668, 8.343, 7.215], [-11.682, 8.343, 7.215], [0.328, 4.964, 7.283], [-8.686, 4.964, 7.283], [-4.104, 3.46, 7.873], [-10.054, 10.23, 7.873], [-2.686, 1.252, 7.895], [-8.636, 8.023, 7.895], [0.307, 1.906, 8.243], [-5.643, 8.677, 8.243], [2.285, 6.273, 8.226], [-6.728, 6.273, 8.226], [-4.134, 5.951, 8.548], [-13.148, 5.951, 8.548], [-1.558, 6.375, 8.6], [-10.572, 6.375, 8.6], [-6.443, 3.924, 9.23], [-12.392, 10.694, 9.23], [-1.888, 3.914, 9.218], [-7.838, 10.685, 9.218], [-3.666, 8.21, 9.786], [-12.68, 8.21, 9.786], [-1.084, 8.627, 9.914], [-10.098, 8.627, 9.914], [0.384, 5.937, 10.229], [-8.629, 5.937, 10.229], [-1.565, 1.589, 10.231], [-7.514, 8.36, 10.231], [-5.594, 6.61, 10.554], [-14.608, 6.61, 10.554], [-4.212, 4.385, 10.652], [-10.162, 11.156, 10.652], [0.376, 2.909, 11.248], [-5.585, 9.676, 11.249], [-2.559, 6.252, 11.215], [-11.583, 6.254, 11.214], [2.022, 4.782, 11.853], [-7.006, 4.777, 11.836], [-2.539, 9.313, 11.896], [-11.549, 9.315, 11.917], [-2.58, 3.226, 12.259], [-8.543, 9.987, 12.272], [-0.604, 7.557, 12.234], [-9.632, 7.545, 12.229], [-1.088, 0.54, 12.584], [-7.045, 7.307, 12.563], [-4.451, 7.689, 12.616], [-13.467, 7.693, 12.641], [-0.328, 5.25, 13.324], [-9.372, 5.216, 13.284], [-4.786, 5.225, 13.218], [-10.71, 11.988, 13.26], [-0.636, 2.788, 13.852], [-6.608, 9.537, 13.879], [-4.053, 9.926, 13.92], [-13.031, 9.93, 13.954], [-2.481, 7.298, 14.167], [-11.499, 7.283, 14.194], [-4.494, 2.916, 14.263], [-10.437, 9.666, 14.305], [0.468, 7.935, 14.61], [-8.548, 7.89, 14.584], [1.963, 5.645, 14.542], [-7.107, 5.613, 14.485], [-2.512, 4.145, 15.223], [-8.466, 10.851, 15.298], [-5.504, 7.569, 15.137], [-14.503, 7.624, 15.195], [-0.913, 6.135, 15.823], [-9.906, 6.043, 15.783], [0.505, 3.916, 16.042], [-8.534, 3.866, 16.156], [-5.43, 4.539, 16.124], [-11.408, 11.246, 16.294], [-3.507, 8.915, 16.174], [-12.502, 8.902, 16.268], [-4.075, 2.012, 16.751], [-9.979, 8.535, 16.68], [-1.422, 2.28, 16.649], [-7.409, 8.996, 16.662], [-13.317, 18.138, 17.894], [-10.423, 20.058, 16.884], [-10.679, 18.035, 18.703], [-15.96, 18.108, 18.534], [-11.236, 22.092, 18.838], [-13.802, 20.783, 18.79], [-19.288, 19.876, 16.88], [-18.34, 16.838, 18.368], [-15.337, 19.946, 16.553], [-20.228, 21.621, 18.827], [-21.676, 19.102, 18.245], [-17.319, 21.777, 17.957], [-23.471, 22.977, 18.612], [-24.305, 19.901, 16.579], [-20.972, 24.296, 18.098], [-26.214, 22.085, 18.037], [-23.13, 26.167, 18.646], [-12.628, 18.109, 20.782], [-12.496, 15.349, 20.915], [-9.779, 19.384, 20.99], [-15.116, 19.636, 20.947], [-15.226, 16.858, 20.996], [-12.27, 20.838, 21.083], [-17.466, 21.259, 20.754], [-17.732, 18.436, 20.793], [-14.871, 22.433, 20.944], [-19.778, 22.959, 21.102], [-20.053, 19.947, 20.98], [-17.352, 24.045, 20.143], [-22.254, 24.505, 20.858], [-22.401, 21.68, 20.854], [-22.723, 18.923, 20.806], [-24.93, 23.338, 21.014], [-25.031, 20.564, 20.874], [-11.474, 19.442, 23.396], [-11.675, 16.654, 23.396], [-11.876, 13.866, 23.396], [-13.935, 21.035, 23.396], [-14.136, 18.247, 23.396], [-14.337, 15.459, 23.396], [-16.395, 22.628, 23.396], [-16.596, 19.84, 23.396], [-16.797, 17.052, 23.396], [-18.855, 24.221, 23.396], [-19.056, 21.433, 23.396], [-19.258, 18.645, 23.396], [-21.316, 25.814, 23.396], [-21.517, 23.026, 23.396], [-21.718, 20.238, 23.396], [-23.977, 24.619, 23.396], [-24.178, 21.831, 23.396], [-13.383, 16.786, 25.763], [-10.52, 20.769, 25.763], [-10.721, 17.981, 25.763], [-15.843, 18.379, 25.763], [-12.98, 22.362, 25.763], [-13.182, 19.574, 25.763], [-18.303, 19.973, 25.763], [-18.505, 17.185, 25.763], [-15.642, 21.167, 25.763], [-20.764, 21.566, 25.763], [-20.965, 18.778, 25.763], [-18.102, 22.761, 25.763], [-23.224, 23.159, 25.763], [-23.425, 20.371, 25.763], [-20.563, 24.354, 25.763], [-25.886, 21.964, 25.763], [-23.023, 25.947, 25.763]]}, "structure_relaxed_by_DFT": {"cell_angstrom": [[3.064, 6.771, 0.0], [-14.963, 6.771, 0.0], [0.0, 0.0, 31.263]], "elements": ["Ti", "Ti", "Ti", "Ti", "Si", "Si", "Ti", "Ti", "Ti", "Ti", "Si", "Si", "Ti", "Ti", "Si", "Si", "Ti", "Ti", "Ti", "Ti", "Si", "Si", "Ti", "Ti", "Ti", "Ti", "Si", "Si", "Ti", "Ti", "Si", "Si", "Ti", "Ti", "Ti", "Ti", "Si", "Si", "Ti", "Ti", "Ti", "Ti", "Si", "Si", "Ti", "Ti", "Si", "Si", "Ti", "Ti", "Ti", "Ti", "Si", "Si", "Ti", "Ti", "Ti", "Ti", "Si", "Si", "Ti", "Ti", "Si", "Si", "Ti", "Ti", "Ti", "Ti", "Si", "Si", "Ti", "Ti", "Ti", "Ti", "Si", "Si", "Ti", "Ti", "Si", "Si", "Ti", "Ti", "Ti", "Ti", "Si", "Si", "Ti", "Ti", "Ti", "Ti", "Si", "Si", "Ti", "Ti", "Si", "Si", "Au", "Au", "Au", "Au", "Au", "Au", "Au", "Au", "Au", "Au", "Au", "Au", "Au", "Au", "Au", "Au", "Au", "Au", "Au", "Au", "Au", "Au", "Au", "Au", "Au", "Au", "Au", "Au", "Au", "Au", "Au", "Au", "Au", "Au", "Au", "Au", "Au", "Au", "Au", "Au", "Au", "Au", "Au", "Au", "Au", "Au", "Au", "Au", "Au", "Au", "Au", "Au", "Au", "Au", "Au", "Au", "Au", "Au", "Au", "Au", "Au", "Au", "Au", "Au", "Au", "Au", "Au", "Au"], "positions_angstrom": [[-3.651, 2.605, 5.5], [-9.601, 9.376, 5.5], [1.181, 2.77, 5.7], [-4.768, 9.541, 5.7], [-0.786, 6.891, 5.846], [-9.8, 6.891, 5.846], [1.796, 7.247, 5.846], [-7.218, 7.247, 5.846], [-5.739, 4.661, 6.399], [-11.688, 11.432, 6.399], [-4.654, 7.025, 6.165], [-13.667, 7.025, 6.165], [-2.682, 5.23, 6.44], [-8.632, 12.001, 6.44], [-1.295, 3.04, 6.533], [-7.244, 9.811, 6.533], [-2.668, 8.343, 7.215], [-11.682, 8.343, 7.215], [0.328, 4.964, 7.283], [-8.686, 4.964, 7.283], [-4.104, 3.46, 7.873], [-10.054, 10.23, 7.873], [-2.686, 1.252, 7.895], [-8.636, 8.023, 7.895], [0.307, 1.906, 8.243], [-5.643, 8.677, 8.243], [2.285, 6.273, 8.226], [-6.728, 6.273, 8.226], [-4.134, 5.951, 8.548], [-13.148, 5.951, 8.548], [-1.558, 6.375, 8.6], [-10.572, 6.375, 8.6], [-6.443, 3.924, 9.23], [-12.392, 10.694, 9.23], [-1.888, 3.914, 9.218], [-7.838, 10.685, 9.218], [-3.666, 8.21, 9.786], [-12.68, 8.21, 9.786], [-1.084, 8.627, 9.914], [-10.098, 8.627, 9.914], [0.384, 5.937, 10.229], [-8.629, 5.937, 10.229], [-1.565, 1.589, 10.231], [-7.514, 8.36, 10.231], [-5.594, 6.61, 10.554], [-14.608, 6.61, 10.554], [-4.212, 4.385, 10.652], [-10.162, 11.156, 10.652], [0.389, 2.903, 11.245], [-5.571, 9.676, 11.239], [-2.555, 6.251, 11.2], [-11.58, 6.252, 11.196], [2.016, 4.786, 11.874], [-7.011, 4.783, 11.855], [-2.536, 9.318, 11.891], [-11.546, 9.316, 11.914], [-2.573, 3.221, 12.246], [-8.538, 9.982, 12.256], [-0.598, 7.552, 12.23], [-9.626, 7.538, 12.225], [-1.082, 0.543, 12.58], [-7.037, 7.314, 12.559], [-4.434, 7.685, 12.605], [-13.454, 7.686, 12.636], [-0.325, 5.252, 13.331], [-9.358, 5.225, 13.283], [-4.772, 5.214, 13.199], [-10.699, 11.973, 13.23], [-0.628, 2.781, 13.876], [-6.603, 9.546, 13.887], [-4.042, 9.922, 13.91], [-13.013, 9.918, 13.955], [-2.459, 7.282, 14.14], [-11.483, 7.258, 14.176], [-4.489, 2.9, 14.256], [-10.424, 9.651, 14.307], [0.474, 7.915, 14.606], [-8.529, 7.872, 14.571], [1.971, 5.642, 14.529], [-7.094, 5.613, 14.49], [-2.507, 4.166, 15.163], [-8.456, 10.87, 15.274], [-5.466, 7.576, 15.122], [-14.456, 7.602, 15.189], [-0.908, 6.136, 15.828], [-9.894, 6.047, 15.766], [0.552, 3.926, 16.033], [-8.485, 3.893, 16.132], [-5.363, 4.544, 16.103], [-11.339, 11.239, 16.224], [-3.467, 8.925, 16.162], [-12.474, 8.892, 16.258], [-4.048, 2.046, 16.747], [-9.956, 8.54, 16.675], [-1.382, 2.29, 16.625], [-7.369, 8.999, 16.635], [-13.328, 18.143, 17.813], [-10.386, 20.053, 16.883], [-10.731, 18.088, 18.719], [-15.941, 18.166, 18.57], [-11.211, 22.057, 18.799], [-13.823, 20.759, 18.745], [-19.229, 19.86, 16.88], [-18.308, 16.888, 18.337], [-15.36, 19.959, 16.542], [-20.204, 21.591, 18.777], [-21.599, 19.078, 18.22], [-17.291, 21.797, 17.956], [-23.48, 23.086, 18.549], [-24.274, 19.901, 16.604], [-20.883, 24.294, 18.124], [-26.189, 22.077, 18.062], [-23.114, 26.135, 18.6], [-12.7, 18.078, 20.694], [-12.438, 15.343, 20.816], [-9.749, 19.394, 20.939], [-15.13, 19.613, 20.896], [-15.253, 16.808, 20.925], [-12.264, 20.794, 20.982], [-17.487, 21.239, 20.697], [-17.75, 18.407, 20.77], [-14.892, 22.404, 20.86], [-19.784, 22.958, 21.015], [-20.066, 19.92, 20.915], [-17.367, 24.006, 20.037], [-22.232, 24.503, 20.789], [-22.386, 21.674, 20.724], [-22.714, 18.922, 20.744], [-24.9, 23.344, 20.945], [-25.005, 20.571, 20.81], [-11.464, 19.443, 23.246], [-11.665, 16.655, 23.246], [-11.866, 13.867, 23.246], [-13.924, 21.036, 23.246], [-14.125, 18.248, 23.246], [-14.326, 15.46, 23.246], [-16.384, 22.629, 23.246], [-16.585, 19.841, 23.246], [-16.786, 17.053, 23.246], [-18.845, 24.222, 23.246], [-19.046, 21.434, 23.246], [-19.247, 18.646, 23.246], [-21.305, 25.815, 23.246], [-21.506, 23.027, 23.246], [-21.707, 20.239, 23.246], [-23.966, 24.62, 23.246], [-24.168, 21.832, 23.246], [-13.372, 16.787, 25.613], [-10.509, 20.77, 25.613], [-10.71, 17.982, 25.613], [-15.832, 18.38, 25.613], [-12.97, 22.363, 25.613], [-13.171, 19.575, 25.613], [-18.293, 19.974, 25.613], [-18.494, 17.186, 25.613], [-15.631, 21.168, 25.613], [-20.753, 21.567, 25.613], [-20.954, 18.779, 25.613], [-18.092, 22.762, 25.613], [-23.213, 23.16, 25.613], [-23.414, 20.372, 25.613], [-20.552, 24.355, 25.613], [-25.875, 21.965, 25.613], [-23.012, 25.948, 25.613]]}, "work_of_adhesion_is_capped": "The calculated work to part is larger than the metal's own work of cohesion, so the work of adhesion is the latter. The work to part is the interface's, and a margin of under about 0.1 J/m² doesn't settle which would break first.", "notes_on_the_results": {"warnings": ["The first layer's atoms have moved sideways against one another by 0.9 Å in rms, so that layer has turned or rearranged under the rest of the film, and the results are for that structure. In PET-MAD this placing takes 2.65 J/m² to part, against a median of 2.47 for all 16.", "The first layer has been pulled out of shape. For 4 of its 17 Au, the nearest atom of the film's other layers is 4.12 to 4.37 Å away, against 2.88 Å as it was laid. Parting the film just behind that layer wasn't calculated.", "In every placing that PET-MAD tried, some atom left its layer, so this interface is not abrupt.", "By PET-MAD's energies of known phases, these two would react, by 0.08 eV an atom. This is their contact before any new phase has grown."]}, "run_times": ["search of a film's placings with PET-MAD (164 atoms): 318 s on 16 vCPUs (AMD EPYC).", "r²SCAN+rVV10 relaxation of a slab, 6 runs (68 to 164 atoms): 97 to 4,244 s each on 16 vCPUs (Intel Xeon)."]}